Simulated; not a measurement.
{"formula": "SrSbF5", "space_group": "P2_1/c", "property": "lattice thermal conductivity", "of": {"temperature_K": 300}, "method": {"name": "the phonons' Boltzmann equation by relaxation times, with three-phonon and isotope scattering, and wave-like tunnelling between branches, on forces from r²SCAN", "program": "The DFT code and phono3py 4.13, with our own scripts for the force constants", "known_error": "In our tests near 300 K, some in PBEsol, crystals that were too anharmonic for this method or had imaginary modes came out at 0.3 to 4 times the measured value."}, "notes": ["The crystal is taken as perfectly ordered, and any mixing of its elements on one kind of site, as in a solid solution, would usually lower the conductivity, and greatly if their masses differ widely.", "An element's sites are numbered in the order in which the structure lists them.", "Wavevectors q are in the reciprocal axes of the conventional cell.", "The values leave out spin–orbit coupling.", "The remaining notes are on the crystal's structure and ground state.", "The gap of a halide in r²SCAN is typically 25 to 35% too narrow, by our tests."], "caution": "Some of these results are doubtful; see the notes after them.", "values": {"conductivity_W_per_m_K": null}, "structure": {"cell": {"a": 7.287, "b": 8.035, "c": 8.481, "beta": 112.2}, "sites": [["Sr", "4e", 0.0304, 0.344, 0.3284], ["Sb", "4e", 0.566, 0.0339, 0.3035], ["F", "4e", 0.0402, 0.1411, 0.1146], ["F", "4e", 0.1389, 0.5714, 0.1588], ["F", "4e", 0.337, 0.6312, 0.7784], ["F", "4e", 0.3999, 0.1121, 0.8684], ["F", "4e", 0.3015, 0.118, 0.5073]], "relaxed_in": "r²SCAN", "starting_structure": "a calculated one from the Alexandria database"}, "ground_state": {"method": "r²SCAN", "program": "dft", "energy_above_hull_meV_per_atom": 62, "magnetic_order": "none"}, "notes_on_the_results": {"notes": ["The conductivity isn't settled, since the fitted force constants give imaginary phonons, among them one of 4i cm⁻¹ at q = (1/4, 5/12, −1/4) (in the Brillouin zone of P2_1/c), with 67% of its kinetic energy on F (26% on F3 and 19% on F5) and 26% on Sb, which may be the fit's error or a real instability.", "With the imaginary modes simply left out, phono3py gives 0.76 W/(m K) at 300 K, as a mean over directions, with principal values from 0.66 to 0.89. That is by relaxation times and tunnelling, and without four-phonon scattering. It may be far off, and counts as no value. In our test in DFT, five real crystals with modes of up to 110i cm⁻¹ came out at 0.3 to 1.9 times their measured conductivities.", "In its harmonic spectrum, by frozen waves, a mode at Γ or on the zone's boundary is too soft, beside the calculation's noise, to be sure of its frequency or that it's real.", "The remaining notes are on the crystal's structure and ground state.", "The crystal's relaxation moved far from the starting structure.", "The crystal lies 62 meV per atom above another structure of this formula, a measured one (COD 9007853) in space group Pbcm."]}, "run_times": {"this_property": ["Drawing of randomly displaced supercells: 3 s on 4 vCPUs (Intel Xeon).", "r²SCAN single point, 68 runs: from 7 s (112 atoms, 2 k-points) to 58 s (140 atoms, 4 k-points) on 16 vCPUs, summing to 27 min.", "r²SCAN single point, 6 runs: from 21 s (84 atoms, 2 k-points) to 36 s (112 atoms, 1 k-point) on 4 vCPUs (Intel Xeon), summing to 3.3 min.", "r²SCAN DFPT permittivity and Born charges with their ground state (28 atoms, 24 k-points, further k-points of its own for the field's response): 43 s on 16 vCPUs (Intel Xeon).", "phono3py, harmonic phonons, after a fit of force constants to given forces (28 atoms, 175 q-points): 4.9 min on 16 vCPUs (AMD EPYC).", "phono3py, phonon Boltzmann transport by relaxation times with three-phonon scattering, after a fit of force constants to given forces (28 atoms, 175 q-points): 6.6 min on 16 vCPUs (AMD EPYC).", "Together these used 11 vCPU-hours."]}}